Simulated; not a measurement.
{"formula": "Gd3UO4Br4", "space_group": "Amm2", "property": "orbital make-up of the electronic states", "method": {"name": "r²SCAN+rVV10, with Löwdin's projections of the states", "program": "our DFT code", "known_error": "In our tests on 61 crystals, our DFT code and VASP agreed within 0.05 eV on a centre and 1 point on a share nine times in ten, but another choice of orbitals often changes a share by 10 to 60% of itself, and typically moves a centre by 0.1 eV, or by 0.3 for an early metal's d and 0.7 for a metal's p."}, "notes": ["Our DFT code projects the states on free atoms' orbitals, made orthogonal by Löwdin's method, and our own script averages over energy, so counts and shares are approximate.", "The remaining notes are on the crystal's structure and ground state.", "A partly filled 5f shell has several states in r²SCAN, and a calculation can end in one that is up to 0.1 eV per atom above the lowest, with another gap and another ranking of the magnetic orders.", "The ground state's moments on uranium are the spins alone, without the orbital moments that spin–orbit coupling brings. The real moments on uranium, and their order, may be quite different, or they may vanish.", "r²SCAN puts the filled 5f levels of uranium too high and the empty ones too low, so the real gap may be much wider than r²SCAN's, as it was by 1.5 to 2 eV in our tests of three dioxides.", "r²SCAN+rVV10 can choose the wrong magnetic order, or give one to a crystal that really has none."], "values": {"filled_shells": null, "shares_of_the_band_edges_percent": null}, "structure": {"cell": {"a": 3.917, "b": 7.865, "c": 15.756}, "sites": [["Gd", "2a", 0, 0, 0], ["Gd", "4e", 0.5, 0.2514, 0.1439], ["U", "2a", 0, 0, 0.4881], ["O", "2b", 0.5, 0, 0.0729], ["O", "2b", 0.5, 0, 0.57], ["O", "4d", 0, 0.2509, 0.5713], ["Br", "2a", 0, 0, 0.2463], ["Br", "2a", 0, 0, 0.7421], ["Br", "4e", 0.5, 0.2398, 0.8969]], "relaxed_in": "r²SCAN+rVV10", "starting_structure": "a calculated one, made by putting other elements into a structure from the Materials Project or the Crystallography Open Database and relaxing it with the learned potential PET-OMat"}, "ground_state": {"method": "r²SCAN+rVV10", "program": "our DFT code", "energy_above_hull_meV_per_atom": 10, "magnetic_order": "antiferromagnetic"}, "notes_on_the_results": {"notes": ["A run for this analysis departs from the ground state's: the gap between the same k-points is 1.02 eV in place of 0.56. So one of the two isn't converged, or they are in different states. For that reason its figures, which follow, don't count as the crystal's values. Filled states per atom, of the shells that this analysis covers, with their centre, and in brackets their mean energies around the 10% and the 90% mark: Gd 5d, 1.2 electrons at −5.75 eV (−6.78 to −4.35); Gd 4f, 7.1 electrons at −5.98 eV (−6.34 to −5.31); U 6d, 1.4 electrons at −5.69 eV (−6.84 to −2.18); U 5f, 3.0 electrons at −0.32 eV (−4.09 to 0.00); O 2p, 4.8 electrons at −5.37 eV (−6.67 to −3.96); Br 4p, 5.4 electrons at −4.84 eV (−6.32 to −3.80). Energies are from the valence-band top, and states are counted down to −12 eV. A shell may have gaps between its marks, and a little weight in a distant band can pull either one far out. The d shells of Gd and U are wide enough to take in part of their neighbours' states, so their counts can be too high. In reality the 5f states of U are much changed by spin–orbit coupling and by correlation, which are left out, so their figures are only a rough guide.", "A run for this analysis departs from the ground state's: the gap between the same k-points is 1.02 eV in place of 0.56. So one of the two isn't converged, or they are in different states. For that reason its figures, which follow, don't count as the crystal's values. States within 0.3 eV of the valence-band top: 88% U 5f, 5% U 6d, 2% Br 4p, 2% O 2p, 1% Gd 5d and 1% Gd 4f. The highest filled state itself is 82% U 5f, 8% U 6d, 2% Br 4p, 2% Gd 4f, 2% Gd 5d and 2% O 2p. The d shell of U is wide enough to take in part of its neighbours' states, so its share can be too high. States within 0.3 eV of the conduction-band bottom: 94% Gd 4f, 2% Gd 5d and 2% U 5f. The lowest empty state itself is 91% Gd 4f, 4% U 5f, 1% Gd 5d, 1% U 6d and 1% Br 4p. The analysis covers only Gd 5d, Gd 4f, U 6d, U 5f, O 2p and Br 4p, so any other shell, such as the s of Gd and U, counts among the other orbitals, however large its part. In reality the 5f states of U are much changed by spin–orbit coupling and by correlation, which are left out, so their figures are only a rough guide.", "The remaining notes are on the crystal's structure and ground state.", "In rougher runs, whose k-points may differ, another magnetic order lies only 3.2 meV per Gd or U atom above the one that is given, and has a gap in r²SCAN+rVV10 that is about 0.5 eV narrower."]}, "run_times": {"this_property": ["Our DFT code, r²SCAN+rVV10 single point with density of states (24 atoms, 4×4×4 k-mesh, 448-point k-mesh for the density of states, spin-polarised): 11 min on 16 vCPUs (Intel Xeon).", "Our DFT code, r²SCAN+rVV10 single point with density of states (24 atoms, 6×6×6 k-mesh, 448-point k-mesh for the density of states, spin-polarised): 15 min on 32 vCPUs (Intel Xeon).", "Together these used 11 vCPU-hours."]}}